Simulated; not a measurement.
{"defect": "a vacancy of N", "passivant": "F", "place": "3.9 Å into the Al₀.₂₅Ga₀.₇₅N from interface 1, the metal face, (0001), of Al₀.₂₅Ga₀.₇₅N under Si₃N₄", "stack": "Si₃N₄ on the polar faces of Al₀.₂₅Ga₀.₇₅N", "series": ["the passivants of one N vacancy (at N104, a vacancy of N) in a stack of Si₃N₄ on the polar faces of Al₀.₂₅Ga₀.₇₅N, by the passivant", "F at the N vacancy of Al₀.₂₅Ga₀.₇₅N in a stack of Si₃N₄ on the polar faces of Al₀.₂₅Ga₀.₇₅N, by its depth at interface 1, the metal face, (0001), of Al₀.₂₅Ga₀.₇₅N under Si₃N₄", "F, at the vacancy that N104 leaves in a stack of Si₃N₄ on the polar faces of Al₀.₂₅Ga₀.₇₅N, and in stacks of the same bonding, by the channel's share of Al"], "model": "The clean cell has 292 atoms and is 11.5 × 11.5 Å in the plane. It repeats 12 Å of Al₀.₂₅Ga₀.₇₅N and 11 Å of amorphous Si₃N₄, with no vacuum. In the plane the Al₀.₂₅Ga₀.₇₅N has r²SCAN's lattice constant of GaN (a = 3.184 Å). About a quarter of each plane's cations are Al, at random, but its band edges are an ordered alloy's. The film is one small network of about 3.0 g/cm³, which stands in for the glass. 10% of its atoms are H, which its band edges and permittivity leave out. Interface 1 has ten Ga–N and three Al–N bonds to the film. Interface 2 has seven N–Si bonds to the film, with three threefold N atoms left unbonded to it. Both faces' bonding was chosen by counting electrons, to fill every bond and to offset the crystal's polarisation. In r²SCAN the highest filled level, which lies mostly on N in the film, is 0.5 eV over the channel's valence edge. The cell has one twofold N atom, five fourfold N atoms and one fivefold Si atom. The cell has the bonds of a model of Si₃N₄ on the polar faces of GaN. That is one of 48 networks that were annealed by switching bonds under a model of springs, with 21 H atoms on chosen sorts of site. The learned potential PET-MAD relaxed the lowest, and r²SCAN chose among eight for a low energy, a clean gap, a small field in the channel and a usual density. The cell was aged until 47 anneals and pushes with PET-MAD proposed nothing that r²SCAN put 0.01 eV lower. r²SCAN then relaxed its atoms and its period. A real interface has many local structures, and this is only one.", "method": "Plane-wave PAW DFT in our DFT code, with waves that fade out about a cutoff of 510 eV and end at 561, the one k-point (¼, ¼, ¼) and 0.01 eV of Gaussian smearing. The meta-GGA r²SCAN and the screened hybrid HSE06 each relaxed all the atoms, at a fixed lattice. The learned potential PET-MAD, which knows no charge, relaxed 86 starts of the bare defect and 52 with the passivant, and proposed their forms. Rough neutral single points, and then the relaxed states' orbitals, suggested which charges could be stable with the Fermi level between about 0.0 and 4.0 eV on HSE06's scale below. No charge past ±4 was tried, nor past ±2 in a cell that differs from the clean one only by an O atom or an added H. r²SCAN relaxed the likeliest forms, and any that were built by rule, with the charge +3, +2, +1, 0, −1, −2, −3 or −4 when bare and +2, +1 or 0 with the passivant. In each charge that the bare defect or the passivated one held, it also relaxed any new form among the lowest two that another learned potential found from those forms and 32 or more distortions. For the bare and the passivated defect that search had two rounds, whose starts and forms are counted together, repeats included. The second had more and other distortions, and handed up to twice as many forms to r²SCAN. HSE06 relaxed the lowest of them, and further starts. Each charge's lowest state was then solved again with a free spin and a search for lower electronic states. A charge counts only if it stays at the defect, and its periodic images are removed by this study's own solution of Komsa and Pasquarello's model for layered dielectrics. The single points are only of the charges that HSE06 holds. So small a cell can't show a shallow level. A layer's band edges are calculated apart, in the same functional on a k-mesh, and lined up by the potential at its inner atoms. They are the bulk material's, and lack a thin layer's confinement, though a monolayer's are those of the lone sheet. A crystal's have r²SCAN's shift from spin–orbit coupling, which nothing else has, and a glass's lie in the tails of its bands. No energy has vibrations or temperature.", "known_errors": "Against 10 measured activation energies of H₂'s reaction with dangling bonds and of the H's loss, with zero-point terms, HSE06 was 0.35 eV off on average (16% of their size). That missed our marks, but beat predicting no change between like cases. The others' mean misses were: HISS 0.36 eV (17%), r²SCAN 0.39 eV (18%). At the Si and Ge of a channel, its barriers counted from H₂ in the gas were on average 0.33 eV too low (21%), and its energies to free an H atom 0.48 eV too high (18%). Some of the measured barriers count from H₂ dissolved in the oxide, which could move that first error by 0.1 eV (6%) either way. Those are all in Si, SiGe, SiC or SiO₂, and no other material's, passivant's or step's energy was checked. r²SCAN's anharmonic X–H stretches were on average 2.6% from 12 measured ones, some of them on free surfaces. That failed our check, as it did no better between like cases than predicting no change. Against 10 measured levels of dangling bonds at Si and SiC under SiO₂, HSE06 was 0.58 eV off on average (28% of the gap). That failed our check, as it did no better between like cases than predicting no change. On Si its +1/0 levels were on average 0.31 eV too low (28%), and its 0/−1 levels 0.13 eV too high (12%). On SiC those of a C adatom over a second-layer C, which may not be the measured centre, were 2.01 eV too high (62%). On the hollow site, which was tried afterwards, its +1/0 level was 0.43 eV too low (13%), and its 0/−1 level 0.92 eV too high (28%). Against 46 measured levels of main-group defects in bulk crystals, placed in the middle of such stacks' channels, HSE06 gave a value for 43, and was 0.13 eV off on average (7% of the gap). That missed our marks, but beat predicting no change between like cases. Against 24 measured levels of transition metals placed likewise, HSE06 was 0.18 eV off on average (13% of the gap). That passed our check. Against 9 measured levels in insulators, which are less surely assigned, HSE06 gave a value for 7, and was 0.54 eV off on average (8% of the insulator's calculated gap), mostly too low. That missed our marks, but beat predicting no change between like cases. Against 36 measured valence offsets at insulators, HSE06 was 0.73 eV off on average (36% of their size), mostly too low. That missed our marks, but beat predicting no change between like cases. HSE06's isotropic hyperfine couplings were a median of 22% from 9 measured ones. That missed our marks, but beat predicting no change between like cases. This stack's HSE06 barrier for holes from Al₀.₂₅Ga₀.₇₅N into amorphous Si₃N₄, at its (0001) face, is 0.83 eV (19% of the latter layer's calculated gap) under one laboratory's measurement. This stack's HSE06 barrier for electrons from Al₀.₂₅Ga₀.₇₅N into amorphous Si₃N₄, at its (0001) face, is 0.70 eV (94%) over one laboratory's measurement. At the nitride's K centre (a dangling bond on Si with three N behind it), HSE06 had the neutral's spin on that Si, as measured, at 6 of 6 sites, and the measured negative U at 2 of 6 sites (with no value at 1). The mean of its two levels was 1.22 eV too low (27% of the gap). This is no independent check. A 4×4 k-mesh moved r²SCAN's formation energies of seven defects by up to 0.03 eV (about 1%) in a stack on Si that is 12 Å wide, and a Si vacancy's by 0.18 eV (about 5%) in one of 11 Å. The search for forms had one round unless the method says two, and it can miss a lower one, above all in a glass. After one round, a harder search put some charge over 0.1 eV lower in r²SCAN in 18 of 70 random defects, by 0.55 eV on average (19% of those formation energies) and up to 1.3. After two, a third round did so in 8 of 50 others, by 0.47 eV on average (23% of those formation energies) and up to 1.0. A state with fewer than two unpaired electrons had our DFT code's light search for lower electronic states, and its standard one lowered none of 180 such states. In 139 defects, VASP's r²SCAN levels on the same structures differed by 0.02 eV on average (0.8% of the first layer's HSE06 gap). In 73 cases drawn at random, a wider search from another seed found a passivated form over 0.1 eV lower in r²SCAN for 21, by up to 3.44 eV (74% of its binding energy). In 69 cases, VASP's r²SCAN binding energy on the same structures differed by 0.03 eV on average (0.5%).", "notes": ["The lone interstitial: In HSE06's charge −1 it brings the new bonds Al50–F293, Al51–F293 and Al56–F293. Charge +3 and +2 is lower in part of the gap, with holes in a new bond between two of the stack's anions beside the F.", "In HSE06 the valence band of amorphous Si₃N₄ reaches into the gap of Al₀.₂₅Ga₀.₇₅N, to 0.79 eV, so a level or a Fermi level under that lies in that band."], "conventions": "Edges, levels and orbitals count from each functional's own valence edge of Al₀.₂₅Ga₀.₇₅N, where that layer comes nearest to the bare defect, though a lone interstitial inside that layer counts from the edge at its own place. A built-in field makes that edge vary with depth, which moves any energy that changes the charge. A binding energy is what it takes to remove the passivant, and a reaction energy is negative where passivation gives energy off. An energy at an edge or at mid-gap has the Fermi level there in Al₀.₂₅Ga₀.₇₅N, and each defect in its lowest held charge. Atoms keep their numbers in the clean stack, added ones follow those, and z runs across the layers. Each near atom is at its periodic image nearest the defect, so a bond may cross the cell's edge. An IAO charge is an atom's charge in our DFT code's intrinsic atomic orbitals.", "band_edges_eV": {"HSE06": {"Al₀.₂₅Ga₀.₇₅N": {"valence": 0.0, "conduction": 3.72}, "amorphous Si₃N₄": {"valence": 0.79, "conduction": 5.24}}, "HISS": {"Al₀.₂₅Ga₀.₇₅N": {"valence": 0.0, "conduction": 4.6}, "amorphous Si₃N₄": {"valence": 0.72, "conduction": 6.0}}, "TASK": {"Al₀.₂₅Ga₀.₇₅N": {"valence": 0.0, "conduction": 3.68}, "amorphous Si₃N₄": {"valence": 0.89, "conduction": 5.4}}, "r²SCAN": {"Al₀.₂₅Ga₀.₇₅N": {"valence": 0.0, "conduction": 2.9}, "amorphous Si₃N₄": {"valence": 0.85, "conduction": 4.4}}, "G₀W₀ from HSE06, in the bulk crystal, on HSE06's scale, with no like correction to the defect's levels": {"known_error": "G₀W₀'s edges aren't shown to be better than the hybrids'. It has no vertex terms or vibrations, its gap of Si is 1.41 eV, or 26% over the 1.12 measured at room temperature, and a start from r²SCAN made seven crystals' gaps 6 to 15% narrower.", "Al₀.₂₅Ga₀.₇₅N": {"valence": -0.83, "conduction": 3.66}}}, "binding_energy_eV": {"against a free F atom": {"with both in charge +2": {"HSE06": 6.2, "HISS": 6.48, "r²SCAN": 6.44}, "with both in charge +1": {"HSE06": 3.93, "HISS": 4.16, "r²SCAN": 4.27}, "with both in charge 0": {"HSE06": 4.48, "HISS": 4.74, "r²SCAN": 4.71}, "at the valence edge": {"HSE06": 5.51, "HISS": 5.38, "r²SCAN": 6.35}, "at mid-gap": {"HSE06": 4.93, "HISS": 5.2, "r²SCAN": 5.05}, "at the conduction edge": {"HSE06": 4.04, "HISS": 3.97, "r²SCAN": 4.5}}, "against interstitial F, as found at one place 6.0 Å into the Al₀.₂₅Ga₀.₇₅N": {"at the valence edge, with that as the fluoride ion": {"HSE06": 6.25, "r²SCAN": 6.22}, "at mid-gap, with that as the fluoride ion": {"HSE06": 3.8, "r²SCAN": 3.47}, "at the conduction edge, with that as the fluoride ion": {"HSE06": 1.05, "r²SCAN": 1.47}, "at the valence edge, with that in its lowest charge, which in HSE06 is +3": {"HSE06": 1.73, "r²SCAN": 3.96}}}, "reaction_energy_at_mid-gap_eV": {"exchanging atoms with F₂ molecules": {"HSE06": -4.15, "HISS": -4.55, "r²SCAN": -4.2}, "from HF, giving off 1/2 H₂": {"HSE06": -1.25, "HISS": -1.51, "r²SCAN": -1.38}}, "effect on the gap of Al₀.₂₅Ga₀.₇₅N": {"bare, it has a deep level in the gap; with the passivant, it has a deep level in the gap": ["HSE06", "HISS", "TASK", "r²SCAN"]}, "lowest_held_charges_as_the_Fermi_level_rises_through_that_gap": {"bare": {"HSE06": ["+3", "+1", "0", "−1"], "HISS": ["+3", "+1", "0", "−1"], "TASK": ["+3", "+1", "0", "−1"], "r²SCAN": ["+3", "+1", "0", "−1"]}, "passivated": {"HSE06": ["+2", "0"], "HISS": ["+2", "0"], "TASK": ["+2", "0"], "r²SCAN": ["+2", "0"]}}, "charge_transition_levels_eV": {"bare": {"+3/+2, which are never the lowest together in HSE06": {"HSE06": 0.69, "HISS": 1.1, "TASK": 0.19, "r²SCAN": 0.09}, "+3/+1": {"HSE06": 0.64, "HISS": 1.06, "TASK": 0.11, "r²SCAN": 0.08}, "+2/+1, which are never the lowest together in HSE06": {"HSE06": 0.59, "HISS": 1.02, "TASK": 0.02, "r²SCAN": 0.06}, "+1/0": {"HSE06": 3.02, "HISS": 3.55, "TASK": 2.58, "r²SCAN": 2.35}, "0/−1": {"HSE06": 3.28, "HISS": 3.84, "TASK": 2.87, "r²SCAN": 2.69}}, "passivated": {"+2/+1, which are never the lowest together in HSE06": {"HSE06": 2.86, "HISS": 3.34, "TASK": 2.62, "r²SCAN": 2.24}, "+2/0": {"HSE06": 2.66, "HISS": 3.16, "TASK": 2.39, "r²SCAN": 2.07}, "+1/0, which are never the lowest together in HSE06": {"HSE06": 2.47, "HISS": 2.98, "TASK": 2.15, "r²SCAN": 1.91}}}, "agreement_of_the_functionals": {"spread_of_the_binding_energy_at_mid-gap": "0.27 eV, or 5% of HSE06's binding energy", "all_give_the_reaction_with_the_elements_one_sign": true}, "bare_at_mid-gap_in_HSE06": [{"charge": "+1", "net_spin_moment_mu_B": 0, "atoms": [{"atom": "Ga89", "bonds_angstrom": {"N75": 1.944, "N73": 1.944, "N63": 1.955}, "bond_angles_degrees": [108.0, 109.7, 110.7], "iao_charge": 0.64, "iao_charge_in_the_clean_stack": 0.85}, {"atom": "Ga108", "bonds_angstrom": {"N133": 1.901, "N102": 1.934, "N101": 1.938}, "bond_angles_degrees": [106.3, 109.0, 111.4], "iao_charge": 0.69, "iao_charge_in_the_clean_stack": 0.85}, {"atom": "Ga118", "bonds_angstrom": {"N123": 1.92, "N96": 1.931, "N103": 1.947}, "bond_angles_degrees": [107.3, 109.5, 111.2], "iao_charge": 0.67, "iao_charge_in_the_clean_stack": 0.85}, {"atom": "Ga120", "bonds_angstrom": {"N105": 1.902, "N97": 1.904, "N135": 1.941}, "bond_angles_degrees": [114.2, 115.4, 116.1], "iao_charge": 0.8, "iao_charge_in_the_clean_stack": 0.85}, {"atom": "N96", "bonds_angstrom": {"Al81": 1.895, "Ga118": 1.931, "Ga111": 1.955, "Ga110": 1.977}, "bond_angles_degrees": [107.0, 108.4, 108.8, 109.4, 110.4, 112.7], "iao_charge": -0.9, "iao_charge_in_the_clean_stack": -0.91}, {"atom": "N101", "bonds_angstrom": {"Al113": 1.909, "Ga108": 1.938, "Ga86": 1.94, "Ga115": 1.943}, "bond_angles_degrees": [106.7, 107.0, 109.1, 110.2, 111.4, 112.2], "iao_charge": -0.9, "iao_charge_in_the_clean_stack": -0.91}, {"atom": "N102", "bonds_angstrom": {"Al116": 1.914, "Ga108": 1.934, "Ga87": 1.95, "Ga119": 1.956}, "bond_angles_degrees": [106.4, 108.0, 109.1, 110.7, 110.9, 111.6], "iao_charge": -0.9, "iao_charge_in_the_clean_stack": -0.91}, {"atom": "N103", "bonds_angstrom": {"Al88": 1.898, "Ga118": 1.947, "Ga115": 1.953, "Ga107": 1.988}, "bond_angles_degrees": [107.4, 108.0, 109.4, 110.3, 110.4, 111.3], "iao_charge": -0.9, "iao_charge_in_the_clean_stack": -0.91}], "distances_across_the_defect_angstrom": {"Ga89–Ga118": 3.0, "Ga89–Ga108": 3.03, "Ga108–Ga118": 3.21, "Ga118–Ga120": 3.41, "Ga89–Ga120": 3.45, "Ga108–Ga120": 3.47}, "new_bonds_angstrom": {"N96–Ga118": 1.93, "N101–Ga108": 1.94, "N102–Ga108": 1.93, "N103–Ga118": 1.95, "Ga108–N133": 1.9, "Ga118–N123": 1.92}, "broken_bonds_angstrom": {"N96–Ga108": 4.92, "N101–Ga118": 3.79, "N102–Ga118": 4.93, "N103–Ga108": 3.74, "Ga108–N123": 3.74, "Ga118–N133": 3.68}, "largest_move_of_a_host_atom_angstrom": {"within 5 Å": 3.22, "beyond": 0.03}, "localised_orbitals": [{"eV": 3.48, "spin": "both", "filling": 0.0, "share_on_the_near_atoms": 0.74, "largest_shares": {"Ga120": 0.28, "Ga89": 0.08, "N135": 0.07, "Ga108": 0.06}}, {"eV": 3.95, "spin": "both", "filling": 0.0, "share_on_the_near_atoms": 0.77, "largest_shares": {"Ga108": 0.21, "Ga118": 0.18, "Ga89": 0.07, "N102": 0.06}}, {"eV": 4.16, "spin": "both", "filling": 0.0, "share_on_the_near_atoms": 0.39, "largest_shares": {"Ga89": 0.09, "Ga118": 0.08, "N75": 0.04, "Ga108": 0.03}}], "included_correction_for_periodic_images_eV": 0.11}], "passivated_in_HSE06": [{"charge": "+2", "net_spin_moment_mu_B": 0, "atoms": [{"atom": "F293", "bonds_angstrom": {"Ga89": 2.156, "Ga108": 2.162, "Ga118": 2.17}, "bond_angles_degrees": [107.8, 108.4, 114.3], "iao_charge": -0.44}], "new_bonds_angstrom": {"Ga89–F293": 2.16, "Ga108–F293": 2.16, "Ga118–F293": 2.17}, "largest_move_of_a_host_atom_angstrom": {"within 5 Å": 0.39, "beyond": 0.06}, "included_correction_for_periodic_images_eV": 0.44, "near_atoms_angstrom": {"F293": [-0.78, -0.44, -0.69], "Ga120": [-0.21, 1.78, 0.26], "Ga108": [0.75, -1.82, -0.03], "N123": [0.6, -1.6, 1.82], "N97": [1.47, 1.94, -0.58], "Ga149": [-0.75, -0.34, 2.5], "N135": [-0.29, 1.54, 2.15], "N96": [2.36, -1.14, -0.74], "Ga111": [2.79, 0.62, 0.02], "Ga118": [-2.78, -0.97, -0.05], "Ga89": [-0.75, -0.41, -2.85], "N105": [-1.64, 2.66, -0.6], "N133": [-2.5, -0.86, 1.79], "N126": [2.8, 0.57, 1.98], "N75": [-0.32, 1.39, -3.21], "Ga82": [1.46, 1.9, -2.57], "N103": [0.13, -3.48, -0.7]}}, {"charge": "+1", "net_spin_moment_mu_B": 1, "atoms": [{"atom": "F293", "bonds_angstrom": {"Ga89": 2.012, "Ga118": 2.037, "Ga108": 2.081}, "bond_angles_degrees": [116.1, 119.9, 120.9], "iao_charge": -0.42}, {"atom": "Ga120", "bonds_angstrom": {"N97": 1.963, "N105": 1.965, "N135": 2.006}, "bond_angles_degrees": [109.2, 113.4, 115.1], "iao_charge": 0.61, "iao_charge_in_the_clean_stack": 0.85}], "new_bonds_angstrom": {"Ga89–F293": 2.01, "Ga108–F293": 2.08, "Ga118–F293": 2.04}, "largest_move_of_a_host_atom_angstrom": {"within 5 Å": 0.3, "beyond": 0.09}, "hirshfeld_spins": {"Ga120": 0.36, "N135": 0.08, "N97": 0.07, "F293": 0.07}, "hyperfine_couplings_MHz": [{"atom": "Ga120", "isotope": "Ga-69", "isotropic": 2118.3, "principal_values": [2026.7, 2028.4, 2299.9]}, {"atom": "F293", "isotope": "F-19", "isotropic": 1048.6, "principal_values": [977.9, 982.0, 1186.0]}, {"atom": "N135", "isotope": "N-14", "isotropic": 45.3, "principal_values": [41.7, 42.0, 52.1]}, {"atom": "Ga108", "isotope": "Ga-69", "isotropic": 20.8, "principal_values": [13.3, 14.4, 34.8]}], "localised_orbitals": [{"eV": 2.0, "spin": "up", "filling": 1.0, "share_on_the_near_atoms": 0.59, "largest_shares": {"Ga120": 0.34, "F293": 0.11, "N135": 0.09, "N97": 0.08}}, {"eV": 3.56, "spin": "down", "filling": 0.0, "share_on_the_near_atoms": 0.52, "largest_shares": {"Ga120": 0.22, "F293": 0.1, "N135": 0.06, "N97": 0.05}}], "included_correction_for_periodic_images_eV": 0.11}, {"charge": "0", "net_spin_moment_mu_B": 0, "atoms": [{"atom": "F293", "bonds_angstrom": {"Ga120": 1.866, "Ga108": 1.946}, "bond_angles_degrees": [159.3], "iao_charge": -0.46}], "new_bonds_angstrom": {"Ga89–Ga118": 2.64, "Ga108–F293": 1.95, "Ga120–F293": 1.87}, "largest_move_of_a_host_atom_angstrom": {"within 5 Å": 0.47, "beyond": 0.08}, "localised_orbitals": [{"eV": 1.38, "spin": "both", "filling": 1.0, "share_on_the_near_atoms": 0.62, "largest_shares": {"Ga89": 0.22, "Ga118": 0.21, "N73": 0.1, "F293": 0.08}}], "included_correction_for_periodic_images_eV": 0.0}], "higher_forms_with_the_passivant": {"charge +1": {"HSE06": [{"eV_higher": 0.16, "net_spin_moment_mu_B": 1, "new_bonds_angstrom": {"Ga108–F293": 2.0, "Ga120–F293": 1.96}}], "r²SCAN": [{"eV_higher": 0.17, "net_spin_moment_mu_B": 1, "new_bonds_angstrom": {"Ga108–F293": 2.0, "Ga120–F293": 1.96}}, {"eV_higher": 0.24, "net_spin_moment_mu_B": 1, "new_bonds_angstrom": {"Ga118–F293": 2.01, "Ga120–F293": 1.98}}]}, "charge 0": {"r²SCAN": [{"eV_higher": 0.11, "net_spin_moment_mu_B": 0, "new_bonds_angstrom": {"Ga89–Ga108": 2.62, "Ga118–F293": 1.95, "Ga120–F293": 1.87}}, {"eV_higher": 0.3, "net_spin_moment_mu_B": 0, "new_bonds_angstrom": {"Ga89–F293": 1.93, "Ga108–Ga120": 2.85, "Ga108–F293": 2.16, "Ga118–F293": 1.93}}]}}, "run_times": ["r²SCAN relaxation in our DFT code, 47 runs (291 to 293 atoms): 58 to 1,331 s each on 16 vCPUs (AMD EPYC, AMD EPYC 9755, Intel Xeon, Intel Xeon 6975P-C).", "search of the defect's forms with the learned potential PET-MAD, 6 runs (291 to 293 atoms): 239 to 520 s each on 16 vCPUs (AMD EPYC).", "r²SCAN single point with a search for lower states in our DFT code, 9 runs (291 to 293 atoms): 137 to 1,064 s each on 16 vCPUs (AMD EPYC, AMD EPYC 9755, Intel Xeon, Intel Xeon 6975P-C, Intel Xeon Platinum 8259CL).", "r²SCAN rough single points on the proposed forms in our DFT code, 14 runs (291 to 293 atoms): 83 to 220 s each on 16 vCPUs (AMD EPYC, AMD EPYC 9755, Intel Xeon, Intel Xeon 6975P-C).", "relaxations with a learned potential, and not DFT, 22 runs (291 to 293 atoms): 6 to 15 s each on one shared H100.", "HSE06 relaxation in our DFT code, 7 runs (292 to 293 atoms): 284 to 1,386 s each on 16 vCPUs (AMD EPYC, Intel Xeon, Intel Xeon 6975P-C).", "HSE06 single point with a search for lower states in our DFT code (292 atoms): 37 s on one H200.", "HSE06 relaxation in our DFT code, 10 runs (291 to 292 atoms): 16 to 38 s each on one H100.", "HSE06 relaxation in our DFT code, 5 runs (291 to 293 atoms): 453 to 1,756 s each on 32 vCPUs (AMD EPYC, Intel Xeon).", "HSE06 single point with a search for lower states in our DFT code, 10 runs (291 to 293 atoms): 722 to 3,344 s each on 32 vCPUs (AMD EPYC, AMD EPYC 9755, Intel Xeon).", "HISS single point with a search for lower states in our DFT code, 5 runs (291 atoms): 696 to 1,662 s each on 32 vCPUs (AMD EPYC, Intel Xeon).", "HISS single point with a search for lower states in our DFT code (292 atoms): 59 s on one H200.", "TASK single point with a search for lower states in our DFT code, 6 runs (291 to 292 atoms): 134 to 829 s each on 16 vCPUs (AMD EPYC, AMD EPYC 9755, Intel Xeon, Intel Xeon 6975P-C).", "r²SCAN relaxation in our DFT code, 19 runs (292 atoms): 12 to 22 s each on one H100.", "r²SCAN single point with a search for lower states in our DFT code, 3 runs (292 atoms): 12 to 19 s each on one H100.", "HSE06 single point with a search for lower states in our DFT code, 3 runs (292 atoms): 36 to 71 s each on one H100.", "HISS single point with a search for lower states in our DFT code, 3 runs (292 atoms): 62 to 101 s each on one H100.", "TASK single point with a search for lower states in our DFT code, 3 runs (292 atoms): 13 to 20 s each on one H100."]}